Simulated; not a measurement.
{"formula": "Y2ScZrSb2", "space_group": "Immm", "property": "Bader charges", "method": {"name": "r²SCAN+rVV10, with Bader's analysis of the density", "program": "our DFT code", "known_error": "In our tests on over 100 crystals, our DFT code's and VASP's mean charges of an element differed by 0.01 e in the median, and by about 0.3 e at most, in perchlorates, where our DFT code's match a calculation with all the electrons."}, "notes": ["A Bader charge is not an oxidation state: in a salt it's usually smaller, and in an alloy it also counts how the atoms share the space.", "Our own script averages the atoms' charges, and gives any maximum of the density on a bond between two like atoms of a non-metal or metalloid to those atoms.", "Electrons between the atoms, as in an electride, count as an atom's unless the density has a maximum there.", "The values leave out spin–orbit coupling.", "The remaining notes are on the crystal's structure and ground state.", "r²SCAN+rVV10 can give a metal moments that are too large, or that the real one lacks, and can choose the wrong order."], "structure": {"cell": {"a": 4.296, "b": 4.339, "c": 16.403}, "sites": [["Y", "4i", 0, 0, 0.324], ["Sc", "2b", 0, 0.5, 0.5], ["Zr", "2d", 0.5, 0, 0.5], ["Sb", "4i", 0, 0, 0.1324]], "relaxed_in": "r²SCAN+rVV10", "starting_structure": "a calculated one from the Open Quantum Materials Database"}, "values": {"mean_charges_e": {"Y": 1.48, "Sc": 1.15, "Zr": 0.19, "Sb": -2.15}, "mean_basin_volumes_Å3": {"Y": 18.3, "Sc": 14.0, "Zr": 24.3, "Sb": 39.0}}, "ground_state": {"method": "r²SCAN+rVV10", "program": "our DFT code", "energy_above_hull_meV_per_atom": 27, "magnetic_order": "antiferromagnetic"}, "run_times": {"this_property": ["Our DFT code, r²SCAN+rVV10 single point with Bader charges, 2 runs (12 atoms, 288 k-points, spin-polarised): 70 s to 2.5 min each on 16 vCPUs (AMD EPYC)."]}}